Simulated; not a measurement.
{"formula": "Ni2PdGa3", "space_group": "P4/mmm", "property": "electric field gradients and quadrupole couplings", "method": {"name": "r²SCAN", "program": "our DFT code", "known_error": "In our tests on 74 crystals, 83 quadrupole couplings of various elements lay typically 10% from the measured ones, and within 25% four times in five, though small ones can be far off."}, "notes": ["The gradients are for atoms at rest. Vzz is the tensor's principal value of largest size. A coupling is the size of eQVzz/h, for the isotope's tabulated quadrupole moment Q (Stone, IAEA, INDC(NDS)-0833, 2021). A site's number counts its element's sites in the structure's order.", "The gradient at Pd is what is left of large parts that cancel. In our repeats of gradients over 0.3 × 10²¹ V/m² that passed our other checks, our DFT code's and VASP's sizes differed by over a quarter at 3 of 36 sites of Pd and 12 of 55 of Pt.", "The gradient at Ni is less sure than the known error says. In our repeats of gradients over 0.3 × 10²¹ V/m² that passed our other checks, our DFT code's and VASP's sizes differed by over a quarter at 17 of 48 sites of Ni and 12 of 44 of Ir, against 4% of all others."], "caution": "Some of these results are doubtful; see the notes after them.", "structure": {"cell": {"a": 2.905, "c": 9.08}, "sites": [["Ni", "2g", 0, 0, 0.343], ["Pd", "1a", 0, 0, 0], ["Ga", "1d", 0.5, 0.5, 0.5], ["Ga", "2h", 0.5, 0.5, 0.1865]], "relaxed_in": "r²SCAN", "starting_structure": "a calculated one from the Alexandria database"}, "values": {"sites": {"Ni": {"Vzz_1e21_V_per_m2": 0.05, "asymmetry": 0.0, "isotope": "61Ni", "quadrupole_coupling_size_MHz": 0.208, "highest_NQR_line_MHz": 0.104}, "Pd": {"Vzz_1e21_V_per_m2": 3.48, "asymmetry": 0.0, "isotope": "105Pd", "quadrupole_coupling_size_MHz": 55.6, "highest_NQR_line_MHz": 16.7}, "Ga1": {"Vzz_1e21_V_per_m2": 0.57, "asymmetry": 0.0, "Vzz_axis": "along c", "isotope": "69Ga", "quadrupole_coupling_size_MHz": 2.34, "highest_NQR_line_MHz": 1.17}, "Ga2": {"Vzz_1e21_V_per_m2": -0.52, "asymmetry": 0.0, "Vzz_axis": "along c", "isotope": "69Ga", "quadrupole_coupling_size_MHz": 2.15, "highest_NQR_line_MHz": 1.08}}}, "ground_state": {"method": "r²SCAN", "program": "our DFT code", "energy_above_hull_meV_per_atom": 71, "magnetic_order": "none"}, "notes_on_the_results": {"notes": ["By Löwdin's projections, Ga1's p orbital along the axis of Vzz holds 0.80 electrons, and the two across it 0.82 each on average; Ga2's p orbital along the axis of Vzz holds 0.80 electrons, and the two across it 0.78 each on average. These counts move charge from anions to cations, so they compare only between sites with like neighbours, and to about 0.03 electron. In our tests an imbalance of under 0.2 electron followed the gradient poorly.", "At Ni and Pd, a coarser mesh of k-points may change the gradient by up to a quarter, or by 0.04 × 10²¹ V/m² where it is small."]}, "run_times": {"this_property": ["Our DFT code, r²SCAN single point with electric field gradients (6 atoms, 5,292 k-points): 20 s on 16 vCPUs (Intel Xeon).", "Our DFT code, r²SCAN single point with electric field gradients (6 atoms, 2,420 k-points): 44 s on 4 vCPUs (Intel Xeon).", "Our DFT code, r²SCAN single point (6 atoms, 1,152 k-points): 37 s on 4 vCPUs (Intel Xeon).", "Together these used 11 vCPU-minutes."]}}